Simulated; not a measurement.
{"formula": "MgMnF5", "space_group": "P-1", "property": "phonon spectrum", "method": {"name": "harmonic phonons by finite displacements in r²SCAN+U", "program": "The DFT code for the forces and phonopy 4.13 for the interpolation, with our own scripts for the force constants and sums", "known_error": "In our tests of r²SCAN on magnetic insulators, mostly with a U, the highest optical frequency at Γ, without any longitudinal shift, was typically 1% from the measured one and at worst 35% (17 crystals), and the entropy, which lacks the spins' part, up to 22% too low (4)."}, "notes": ["The force constants are from frozen waves at 8 distinct wavevectors, on a superlattice that is at least 10 Å across.", "The LO–TO splitting is from Born charges and ε∞ found by perturbation theory with PBEsol+U, on the crystal as relaxed in PBEsol+U, with a U of 3.9 eV on Mn, so the longitudinal modes and the highest frequency are less sure than the rest.", "The optical frequencies at Γ are without the shift of the longitudinal modes.", "The sums over the modes are given whether or not the crystal survives to each temperature, and leave out anharmonicity, thermal expansion and the spins' part.", "The forces are those of its calculated ferrimagnetic order at 0 K.", "An instability between the calculated wavevectors could be missed, as could a weak one to a uniform strain.", "The Debye temperature is that of a Debye spectrum with the same mean frequency, and can lie far from the usual one, which rests on the sound waves.", "The dispersion's lines are in the reciprocal axes of the conventional cell, and run from Γ up to the wave that doubles the primitive cell. A point with * is interpolated, which is least sure for the lowest branches, and can make a real mode imaginary. At ζ = 0 the longitudinal modes have their shift for that direction.", "Wavevectors q are in the reciprocal axes of the conventional cell.", "The remaining notes are on the crystal's structure and ground state.", "In our tests on five chlorides and bromides, the gap in r²SCAN with a U was up to 1.5 eV too narrow. We have tested no fluoride, whose gap may be several eV too narrow.", "r²SCAN+U can choose the wrong magnetic order, or give one to a crystal that really has none."], "caution": "Some of these results are doubtful; see the notes after them.", "values": {"has_imaginary_modes": null, "highest_frequency_cm-1": 750, "optical_frequencies_at_gamma_cm-1": [56, 89, 100, 102, 130, 147, 155, 159, 179, 206, 211, 218, 221, 226, 247, 256, 262, 274, 282, 287, 293, 303, 309, 329, 336, 340, 369, 388, 411, 414, 421, 449, 476, 549, 560, 611, 619, 643, 661], "highest_longitudinal_frequency_at_gamma_cm-1": 750, "frequencies_at_zone_boundary_cm-1": {"q = (1/2, 0, 0)": [18, 78, 103, 106, 110, 120, 125, 140, 149, 160, 160, 183, 189, 203, 210, 224, 227, 236, 241, 248, 264, 268, 275, 282, 290, 315, 332, 334, 351, 371, 407, 415, 418, 424, 429, 510, 574, 603, 612, 627, 652, 700], "q = (1/2, 0, 1/2)": [63, 81, 91, 98, 116, 120, 132, 139, 142, 150, 165, 173, 197, 209, 221, 231, 237, 242, 250, 256, 256, 267, 275, 278, 290, 302, 311, 337, 360, 372, 396, 400, 416, 427, 447, 508, 590, 599, 617, 638, 662, 664], "q = (0, 0, 1/2)": [64, 71, 72, 85, 88, 101, 106, 114, 124, 135, 148, 150, 206, 219, 234, 238, 239, 249, 264, 265, 271, 277, 284, 294, 304, 311, 331, 355, 382, 385, 387, 406, 420, 433, 464, 466, 551, 565, 621, 629, 648, 692], "q = (1/2, 1/2, 1/2)": [69, 100, 102, 107, 117, 120, 136, 139, 141, 155, 168, 183, 196, 215, 219, 224, 226, 236, 240, 248, 251, 257, 282, 286, 299, 299, 337, 338, 338, 382, 390, 415, 431, 452, 480, 542, 550, 567, 617, 629, 636, 659], "q = (0, 1/2, 1/2)": [72, 79, 92, 98, 103, 117, 135, 149, 149, 157, 164, 190, 194, 196, 204, 210, 223, 227, 234, 258, 265, 271, 275, 277, 310, 313, 334, 337, 361, 361, 403, 405, 412, 425, 466, 478, 568, 601, 603, 620, 663, 707], "q = (0, 1/2, 0)": [77, 94, 100, 108, 122, 124, 131, 136, 139, 149, 149, 173, 187, 200, 208, 215, 226, 247, 250, 268, 273, 275, 282, 293, 294, 310, 315, 334, 357, 371, 380, 405, 418, 425, 462, 480, 581, 598, 609, 638, 667, 670], "q = (1/2, 1/2, 0)": [89, 96, 105, 106, 117, 121, 137, 150, 155, 159, 170, 179, 197, 207, 212, 225, 228, 236, 240, 249, 252, 264, 271, 281, 294, 296, 337, 344, 382, 383, 404, 412, 415, 417, 500, 504, 553, 571, 621, 622, 647, 670]}, "dispersion_cm-1": {"(ζ, 0, 0)": {"ζ = 0": [0, 0, 0, 56, 89, 100, 102, 130, 147, 155, 159, 179, 206, 211, 218, 221, 230, 247, 261, 262, 277, 287, 291, 293, 305, 309, 330, 340, 351, 369, 389, 411, 417, 443, 449, 476, 550, 577, 619, 643, 659, 709], "ζ = 1/4*": [49, 61, 83, 87, 96, 109, 125, 138, 149, 149, 157, 166, 195, 201, 212, 216, 239, 245, 248, 262, 263, 273, 283, 291, 302, 308, 323, 344, 369, 382, 386, 407, 412, 429, 443, 486, 574, 582, 621, 640, 649, 704], "ζ = 1/2": [18, 78, 103, 106, 110, 120, 125, 140, 149, 160, 160, 183, 189, 203, 210, 224, 227, 236, 241, 248, 264, 268, 275, 282, 290, 315, 332, 334, 351, 371, 407, 415, 418, 424, 429, 510, 574, 603, 612, 627, 652, 700]}, "(0, ζ, 0)": {"ζ = 0": [0, 0, 0, 56, 89, 101, 102, 130, 147, 155, 159, 179, 207, 213, 221, 221, 247, 251, 256, 262, 274, 287, 288, 293, 306, 309, 331, 340, 350, 369, 397, 411, 415, 449, 457, 476, 555, 600, 619, 628, 643, 682], "ζ = 1/4*": [58, 60, 79, 93, 103, 111, 113, 129, 145, 152, 158, 173, 190, 204, 215, 229, 231, 241, 259, 266, 270, 280, 284, 294, 302, 313, 332, 336, 354, 369, 392, 406, 409, 432, 468, 472, 571, 596, 617, 634, 654, 677], "ζ = 1/2": [77, 94, 100, 108, 122, 124, 131, 136, 139, 149, 149, 173, 187, 200, 208, 215, 226, 247, 250, 268, 273, 275, 282, 293, 294, 310, 315, 334, 357, 371, 380, 405, 418, 425, 462, 480, 581, 598, 609, 638, 667, 670]}, "(0, 0, ζ)": {"ζ = 0": [0, 0, 0, 56, 89, 101, 102, 130, 147, 155, 159, 179, 208, 217, 221, 223, 238, 247, 259, 262, 275, 284, 287, 293, 309, 309, 336, 340, 369, 379, 405, 411, 420, 446, 449, 476, 551, 565, 619, 630, 643, 691], "ζ = 1/4*": [38, 48, 61, 68, 90, 95, 101, 123, 136, 143, 156, 173, 204, 220, 224, 235, 240, 250, 253, 267, 270, 281, 291, 293, 306, 310, 332, 348, 375, 380, 398, 411, 418, 440, 455, 473, 551, 565, 620, 629, 646, 692], "ζ = 1/2": [64, 71, 72, 85, 88, 101, 106, 114, 124, 135, 148, 150, 206, 219, 234, 238, 239, 249, 264, 265, 271, 277, 284, 294, 304, 311, 331, 355, 382, 385, 387, 406, 420, 433, 464, 466, 551, 565, 621, 629, 648, 692]}}, "density_of_states": {"bin_width_cm-1": 40, "percent_of_modes": [0, 3, 10, 11, 6, 11, 13, 8, 6, 6, 7, 3, 2, 1, 4, 5, 3, 1, 0]}, "mean_frequency_cm-1": 303, "mean_frequency_by_element_cm-1": {"Mg": 325, "Mn": 310, "F": 297}, "debye_temperature_of_the_mean_frequency_K": 581, "widest_gap_cm-1": 7, "branch_groups": [{"branches": 36, "range_cm-1": [0, 542], "kinetic_energy_percent": {"F": 71, "Mg": 16, "Mn": 13}}, {"branches": 6, "range_cm-1": [549, 750], "kinetic_energy_percent": {"F": 76, "Mn": 21}}], "zero_point_energy_meV_per_atom": 56.3, "vibrational_free_energy_meV_per_atom": {"50 K": 56, "100 K": 54, "200 K": 44, "298 K": 24, "600 K": -72, "1000 K": -257}, "vibrational_entropy_J_per_K_mol_atoms": {"50 K": 1.5, "100 K": 5.7, "200 K": 14.9, "298 K": 22.4, "600 K": 38.0, "1000 K": 50.3}, "isochoric_heat_capacity_J_per_K_mol_atoms": {"50 K": 3.4, "100 K": 9.4, "200 K": 17.0, "298 K": 20.4, "600 K": 23.6, "1000 K": 24.4}, "isochoric_specific_heat_at_298_K_J_per_g_K": 0.82, "mean_on_site_force_constant_N_per_m": {"Mg": 172, "Mn": 426, "F": 132}, "rms_displacement_along_one_axis_at_298_K_Å": null, "rms_displacement_along_one_axis_at_0_K_Å": null, "rms_displacement_by_axis_at_298_K_Å": null}, "structure": {"cell": {"a": 5.082, "b": 5.361, "c": 7.261, "alpha": 106.23, "beta": 97.05, "gamma": 109.43}, "sites": [["Mg", "2i", 0.4671, 0.2563, 0.7787], ["Mn", "1a", 0, 0, 0], ["Mn", "1g", 0, 0.5, 0.5], ["F", "2i", 0.1342, 0.8994, 0.7337], ["F", "2i", 0.1958, 0.3894, 0.6682], ["F", "2i", 0.2588, 0.8797, 0.11], ["F", "2i", 0.3012, 0.3429, 0.0405], ["F", "2i", 0.3343, 0.6798, 0.4276]], "relaxed_in": "r²SCAN+U (U = 1.7 eV on Mn)", "starting_structure": "a calculated one from the Materials Project"}, "ground_state": {"method": "r²SCAN+U", "program": "dft", "energy_above_hull_meV_per_atom": 34, "magnetic_order": "ferrimagnetic"}, "notes_on_the_results": {"notes": ["The zone's boundary is listed only where a wave doubles the cell. The softest mode there has 100% of its kinetic energy on F. F moves furthest.", "A mode at Γ or on the zone's boundary is too soft, beside the calculation's noise, to be sure of its frequency or that it's real, so the displacements are unsettled and may be far off, and the sums at 50 to 200 K are less sure than the rest.", "The remaining notes are on the crystal's structure and ground state.", "Learned potentials relaxed some other structures of this formula and put them higher, and DFT didn't calculate them, so one may still be lower.", "Its opposed Mn moments are equal, as in an antiferromagnet, and it counts as ferrimagnetic only because no symmetry relates their sites."]}, "run_times": {"this_property": ["r²SCAN+U single point, 207 runs (spin-polarised): from 13 s (14 atoms, 144 k-points) to 62 s (28 atoms, 72 k-points) on 16 vCPUs (AMD EPYC), summing to 1.9 h.", "PBEsol+U single point, 4 runs (14 atoms, spin-polarised): from 6 s to 8 s (both of those: 36 k-points, light settings) on 4 vCPUs, summing to 30 s.", "PBEsol+U single point (14 atoms, 240 k-points, spin-polarised): 11 s on 16 vCPUs (AMD EPYC).", "PBEsol+U search for the lowest filling of the orbitals, 2 runs (14 atoms, 18 k-points, spin-polarised, light settings): 5 to 10 s each on 4 vCPUs (Intel Xeon).", "PBEsol+U relaxation (14 atoms, 60 k-points, spin-polarised, 5 steps): 21 s on 4 vCPUs (Intel Xeon Platinum 8488C).", "PBEsol+U single point with band energies, 2 runs (14 atoms, 240 k-points, spin-polarised): 14 s (bands at 15 k-points) and 25 s (bands at 196 k-points) on 16 vCPUs.", "PBEsol+U single point with band energies (14 atoms, 240 k-points, bands at 36 k-points, spin-polarised): 36 s on 4 vCPUs (Intel Xeon 6975P-C).", "PBEsol+U DFPT permittivity and Born charges with their ground state (14 atoms, 96 k-points, further k-points of its own for the field's response, spin-polarised): 35 s on 16 vCPUs (AMD EPYC).", "phonopy, phonon spectrum and thermal properties from given force constants (14 atoms): 7 s on 4 vCPUs (AMD EPYC).", "phonopy, phonon density of states from given force constants (14 atoms): 4 s on 4 vCPUs (AMD EPYC).", "phonopy, phonon dispersion from given force constants (14 atoms): 2 s on 4 vCPUs (AMD EPYC).", "Together these used 31 vCPU-hours."]}}